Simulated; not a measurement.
{"formula": "Sc3PdN", "space_group": "Pm-3m", "property": "relaxed structure and formation energy", "method": {"name": "r²SCAN", "program": "dft", "known_error": "On compounds other than oxides and halides in our tests, it missed measured formation enthalpies by 0.06 eV per atom and volumes by 1.6% on average. Its competing phases and elements may have used any of our builds. Put on one zero, their energies agreed within 0.13 meV per atom in nine of ten, but about one magnetic run in fifty ended in another state."}, "notes": ["A learned potential took the relaxation's first steps, and DFT finished it. No distortion of lower symmetry was looked for, except any that an order of spins or orbitals brings, so the crystal may be unstable against one.", "The hull is built from a list of measured and predicted phases of these elements, in the same method. Most of those were relaxed by a learned potential and then loosely by DFT, which in a few left the potential's cell as it was.", "In our tests the cohesive energies of 22 transition metals missed by 0.4 eV per atom on average, and a compound carries its elements' errors in proportion.", "The states at the Fermi level are averaged over about 0.1 eV.", "The formation energy is relative to hcp Sc (ferromagnetic in r²SCAN, unlike the real metal; the moments lower that metal by about 40 meV per Sc atom), fcc Pd (ferromagnetic in r²SCAN, unlike the real metal; the moments lower that metal by about 10 meV per Pd atom) and N₂ molecules.", "Our list of phases has no other structure of this formula, so none was compared."], "caution": "Some of these results are doubtful; see the notes after them.", "values": {"formation_energy_eV_per_atom": -1.185, "energy_above_hull_meV_per_atom": 86, "cohesive_energy_eV_per_atom": 5.38, "band_gap_eV": 0.0, "states_at_fermi_level_per_eV_per_atom": 0.8, "unenhanced_sommerfeld_coefficient_mJ_per_K2_per_mol_of_atoms": 1.89, "density_g_per_cm3": 5.07, "volume_Å3_per_atom": 16.73, "magnetic_order": "ferromagnetic", "kind_of_order_is_decided_in_this_method": true, "net_moment_μB_per_formula_unit": 1.31, "dimensions_of_bonding": 3, "is_polar": false, "nearest_neighbours_Å": {"Sc–N": 2.19, "Sc–Pd": 3.09}, "neighbours": {"Sc": "2 N at 2.19 Å (180° apart), 8 Sc at 3.09 Å and 4 Pd at 3.09 Å", "Pd": "12 Sc at 3.09 Å [cuboctahedron]", "N": "6 Sc at 2.19 Å [NSc₆ octahedron]"}, "lowest_mixture_of_other_formulas": [{"formula": "Sc2Pd", "space_group": "Fd-3m", "share_of_atoms": 0.48, "formation_energy_eV_per_atom": -0.662, "structure_is_from": "the Materials Project"}, {"formula": "Sc6N5", "space_group": "C2/m", "share_of_atoms": 0.44, "formation_energy_eV_per_atom": -2.002, "structure_is_from": "Alexandria"}, {"formula": "ScPd", "space_group": "Pm-3m", "share_of_atoms": 0.08, "formation_energy_eV_per_atom": -0.908, "structure_is_from": "the Materials Project"}], "energy_above_that_mixture_meV_per_atom": 86}, "structure": {"cell": {"a": 4.373}, "sites": [["Sc", "3c", 0, 0.5, 0.5], ["Pd", "1a", 0, 0, 0], ["N", "1b", 0.5, 0.5, 0.5]], "relaxed_in": "r²SCAN", "before_relaxation": {"source": "a calculated one from the Alexandria database", "space_group": "Pm-3m", "cell": {"a": 4.392}, "sites": [["Sc", "3c", 0, 0.5, 0.5], ["Pd", "1a", 0, 0, 0], ["N", "1b", 0.5, 0.5, 0.5]]}}, "notes_on_the_results": {"notes": ["DFT often gives a metal weak moments that the real one lacks, so this one's may not be real."]}, "run_times": {"relaxation_and_ground_state": ["The learned potential PET-MAD, first guess at the structure, which DFT may not use (5 atoms): 11 s on 4 vCPUs (AMD EPYC).", "r²SCAN single point, 10 runs: from 7 s (5 atoms, 500 k-points, light settings) to 60 s (10 atoms, 216 k-points, spin-polarised, light settings) on 4 vCPUs (Intel Xeon), summing to 3.9 min.", "r²SCAN single point (20 atoms, 108 k-points, spin-polarised, light settings): 30 s on 16 vCPUs (Intel Xeon).", "r²SCAN relaxation (5 atoms, 500 k-points, spin-polarised, 5 steps): 23 s on 4 vCPUs (Intel Xeon).", "r²SCAN single point with band energies (5 atoms, 11×11×11 k-mesh, bands at 118 k-points, spin-polarised): 20 s on 4 vCPUs (Intel Xeon).", "Together these used 27 vCPU-minutes."]}}